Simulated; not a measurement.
{"formula": "CsZnPO4", "space_group": "Pna2_1", "property": "second-order optical susceptibility", "method": {"name": "r²SCAN perturbation theory to third order, for the electrons at low frequency with the ions held", "program": "The DFT code, with our own scripts for the figures over directions", "known_error": "In our tests on 17 crystals with gaps over 1.5 eV in r²SCAN, a main entry was typically 15% from the one measured with infrared light and at worst 3 times it, in NaNO₂, and small entries were far rougher."}, "notes": ["The response has local fields but no excitons, and keeps r²SCAN's own gap, which is about 4.8 eV on its k-mesh, though a mesh can miss the band edges.", "d is half of χ⁽²⁾, in Voigt's notation with x, y and z along a, b and c. Symmetry, and Kleinman's at low frequency, gives the entries that aren't listed, and all change sign in the inverted crystal.", "A powder's d is Kurtz and Perry's root mean square over orientations, which ignores phase matching. The largest d is a size, without its sign.", "Miller's ratio is the powder's d over the cube of the mean linear susceptibility.", "r²SCAN can make the gap of an oxide of Zn far too narrow and the electrons' response too large, as in our tests it made ZnO's d₃₃ three times what Zu et al. (arXiv:2304.14532) measured.", "The remaining notes are on the crystal's structure and ground state.", "The gap in r²SCAN is typically 20 to 30% too narrow, by our tests."], "caution": "Some of these results are doubtful; see the notes after them.", "values": {"powder_d_pm_per_V": 0.74, "largest_d_with_pump_and_harmonic_polarised_alike_pm_per_V": 1.07, "light_polarised_for_that_d": "along c", "d_pm_per_V": {"d33": -1.07, "d32": 1.07, "d31": 0.1}, "refractive_indices_for_light_polarised": {"along a": 1.605, "along b": 1.609, "along c": 1.619}, "miller_ratio_pm_per_V": 0.182}, "structure": {"cell": {"a": 9.387, "b": 9.269, "c": 5.406}, "sites": [["Cs", "4a", 0.0033, 0.2061, 0], ["Zn", "4a", 0.174, 0.5852, 0.0056], ["P", "4a", 0.1923, 0.4134, 0.5068], ["O", "4a", 0.0306, 0.3928, 0.5098], ["O", "4a", 0.2361, 0.7757, 0.105], ["O", "4a", 0.2362, 0.5411, 0.6743], ["O", "4a", 0.2449, 0.4447, 0.2411]], "relaxed_in": "r²SCAN", "starting_structure": "a calculated one from the Materials Project"}, "ground_state": {"method": "r²SCAN", "program": "dft", "energy_above_hull_meV_per_atom": 0, "magnetic_order": "none"}, "notes_on_the_results": {"notes": ["A vibration at Γ is imaginary, at 30i cm⁻¹, so in r²SCAN the crystal would distort, unless zero-point motion or heat holds it. The values are for the structure as it stands."]}, "run_times": {"this_property": ["r²SCAN DFPT Raman tensors and χ⁽²⁾ with their ground state (28 atoms, 12 k-points, 36-point k-mesh for the density and further k-points of its own for the field's response): 74 s on 16 vCPUs (AMD EPYC)."]}}